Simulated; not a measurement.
{"formula": "NaAlTe2", "space_group": "I4/mcm", "property": "orbital make-up of the electronic states", "method": {"name": "r²SCAN+rVV10, with Löwdin's projections of the states", "program": "our DFT code", "known_error": "In our tests on 61 crystals, our DFT code and VASP agreed within 0.05 eV on a centre and 1 point on a share nine times in ten, but another choice of orbitals often changes a share by 10 to 60% of itself, and typically moves a centre by 0.1 eV, or by 0.3 for an early metal's d and 0.7 for a metal's p."}, "notes": ["Our DFT code projects the states on free atoms' orbitals, made orthogonal by Löwdin's method, and our own script averages over energy, so counts and shares are approximate.", "A shell's centre is the mean energy of the middle 80% of its filled states, over all its element's atoms, and its marks are the means around their 10% and 90% points. Its count includes its share of the bonds, so a formally empty shell has one too.", "Energies are from the valence-band top, and states are counted down to −17 eV. A shell may have gaps between its marks, so its centre is a mean and needn't be a level. Weight in a distant band can pull a mark far out, and the centre too.", "The shares of the highest filled and the lowest empty state are means over any states that are degenerate with them. Those within 0.3 eV can differ, since a flatter band nearby can outweigh that state.", "These states are calculated without spin–orbit coupling, which would split Te 5p.", "The remaining notes are on the crystal's structure and ground state.", "The gap in r²SCAN+rVV10 is typically 20 to 30% too narrow, by our tests."], "caution": "Some of these results are doubtful; see the notes after them.", "values": {"filled_shells": {"Al 3p": {"electrons_per_atom": 1.8, "centre_eV": null, "lower_mark_eV": null, "upper_mark_eV": -1.3}, "Te 5s": {"electrons_per_atom": 1.7, "centre_eV": -10.52, "lower_mark_eV": -11.5, "upper_mark_eV": -6.4}, "Te 5p": {"electrons_per_atom": 4.6, "centre_eV": -1.99, "lower_mark_eV": -4.4, "upper_mark_eV": -0.6}}, "shares_within_0.3_eV_of_the_valence_band_top_percent": {"Te 5p": 96, "Al 3p": 1, "Te 5s": 1, "the rest": 2}, "shares_within_0.3_eV_of_the_conduction_band_bottom_percent": {"Te 5p": 29, "Al 3p": 2, "the rest": 69}, "shares_of_the_highest_filled_state_percent": {"Te 5p": 100}, "shares_of_the_lowest_empty_state_percent": {"Te 5p": 28, "the rest": 72}}, "structure": {"cell": {"a": 8.2, "c": 6.823}, "sites": [["Na", "4a", 0, 0, 0.25], ["Al", "4b", 0, 0.5, 0.25], ["Te", "8h", 0.1738, 0.6738, 0]], "relaxed_in": "r²SCAN+rVV10", "starting_structure": "a calculated one from the Materials Project"}, "ground_state": {"method": "r²SCAN+rVV10", "program": "our DFT code", "energy_above_hull_meV_per_atom": 0, "magnetic_order": "none"}, "notes_on_the_results": {"notes": ["Part of Al 3p lies far down, among the s bands, which pull its lower mark down to −10.8 eV, and can pull its centre too, which comes out at −4.81 eV, so neither is given as a value.", "The rest of the states lies in shells that aren't named, such as most elements' outer s, or in no orbital, as between the atoms. At the conduction-band bottom it is so large that the named shells are a poor description. Most metals' empty p shells aren't projected on, so their neighbours' counts and shares take in part of that weight."]}, "run_times": {"this_property": ["Our DFT code, r²SCAN+rVV10 single point with density of states (8 atoms, 5×5×5 k-mesh, 11×11×11 k-mesh for the density of states): 14 s on 16 vCPUs (AMD EPYC)."]}}